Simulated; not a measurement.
{"formula": "Ta2V3Si", "space_group": "P6_3/mmc", "property": "vacancy", "of": {"defect": "V vacancy", "charge": 0}, "method": {"name": "r²SCAN supercell, relaxed in a fixed cell", "program": "dft", "known_error": "In 25 pure metals the vacancy's energy was 0.3 eV from the measured one on average and up to 1.1 eV off; no alloy or metallic compound was checked, and of magnetic compounds only two oxides, whose O vacancies were 0.3 and 0.9 eV too high."}, "notes": ["It is in a supercell of 48 atoms that repeats every 9.7 Å.", "In the compound the chemical potential of V is at most its element's, and wherever it is lower, the vacancy costs less by as much.", "The values leave out spin–orbit coupling."], "values": {"formation_energy_with_its_atom_put_in_its_element_eV": 2.44, "the_same_with_no_atom_moved_eV": 2.85, "element_as": "bcc V (space group Im-3m)", "change_of_net_moment_muB": 0.0}, "structure": {"cell": {"a": 4.915, "c": 8.349}, "sites": [["Ta", "4f", "1/3", "2/3", 0.0616], ["V", "6h", 0.8292, 0.6584, 0.25], ["Si", "2a", 0, 0, 0]], "relaxed_in": "r²SCAN", "starting_structure": "a calculated one from the Materials Project"}, "ground_state": {"method": "r²SCAN", "program": "dft", "energy_above_hull_meV_per_atom": 36, "magnetic_order": "none"}, "notes_on_the_results": {"notes": ["Relaxing moves the nearest atoms: 4 V by 0.17 Å inwards; 2 Si by 0.05 Å outwards.", "A learned potential (PET-OMat) gave DFT its first guess, and found no other low minimum by pushing the atoms around this vacancy."]}, "run_times": {"this_property": ["The learned potential PET-OMat, relaxations of a supercell with a vacancy (47 atoms, 1 defect position): 19 s on 16 vCPUs (Intel Xeon).", "r²SCAN relaxation in a fixed cell, 2 runs (3×3×3 k-mesh): 63 s (47 atoms, 5 steps) and 1.9 min (48 atoms, 4 steps) on 4 vCPUs.", "r²SCAN single point, 6 runs: from 10 s (12 atoms, 108 k-points) to 5.8 min (47 atoms, 3×3×3 k-mesh, spin-polarised) on 4 vCPUs, summing to 15 min.", "Together these used 77 vCPU-minutes.", "Its runs, timed or not, include those on the perfect crystal, but not any shared ones behind its element's energy."]}}